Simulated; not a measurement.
{"formula": "RbLiSeCl6", "space_group": "P312", "property": "band gap", "method": {"name": "HSE06, without phonons or spin–orbit coupling, but for the values that name the coupling", "program": "dft", "known_error": "In our tests on 150 semiconductors to which it gave 1 to 4 eV, HSE06 missed the measured gap by 0.3 eV on average, and was up to about 1 eV too narrow in ionic ones."}, "notes": ["HSE06's band edges were sought on its k-mesh, at points where the ground state's bands lie at or near their edges, and where its own levels pointed to a narrower gap. So a place that symmetry doesn't fix is usually taken from those bands, and is only rough.", "The change that spin–orbit coupling makes to the gap is from HSE06 made self-consistent with it.", "In our tests on 16 gaps under 4 eV, HSE06 with the coupling was 0.2 eV narrower than measured on average, and it can be 1 eV narrower in an ionic crystal.", "Coordinates of k are in the reciprocal axes of the conventional cell."], "structure": {"cell": {"a": 6.397, "c": 7.25}, "sites": [["Rb", "1a", 0, 0, 0], ["Li", "1d", "1/3", "2/3", 0.5], ["Se", "1f", "2/3", "1/3", 0.5], ["Cl", "6l", 0.3725, 0.0129, 0.6929]], "relaxed_in": "r²SCAN+rVV10", "starting_structure": "a calculated one from the Alexandria database"}, "values": {"band_gap_eV": 3.89, "gap_type": "indirect", "valence_top_at": "near k = (0.19, 0.14, 0.5)", "conduction_bottom_at": "near k = (0.34, 0.31, 0.28)", "least_direct_gap_eV": 3.94, "least_direct_gap_at": "near k = (0.34, 0.31, 0.28)", "band_gap_with_spin_orbit_eV": 3.74, "least_direct_gap_with_spin_orbit_eV": 3.78}, "ground_state": {"method": "r²SCAN+rVV10", "program": "dft", "energy_above_hull_meV_per_atom": 68, "band_gap_eV": 3.27, "magnetic_order": "none"}, "run_times": {"this_property": ["HSE06 single point with band energies (9 atoms, 3×3×3 k-mesh, bands at 5 k-points): 28 s on 16 vCPUs (Intel Xeon).", "r²SCAN+SOC single point with band energies (9 atoms, 3×3×3 k-mesh, with a search for the band edges over many further k-points): 14 s on 16 vCPUs (Intel Xeon).", "HSE06+SOC single point with band energies (9 atoms, 3×3×3 k-mesh, bands at 4 k-points): 3.7 min on 16 vCPUs (Intel Xeon).", "r²SCAN single point, 2 runs (9 atoms): 14 s (4×4×4 k-mesh) and 17 s (180 k-points) on 4 vCPUs (Intel Xeon).", "r²SCAN single point with band energies, 3 runs (9 atoms, 4×4×4 k-mesh): from 20 s (bands at 25 k-points) to 29 s (bands at 56 k-points) on 4 vCPUs (Intel Xeon), summing to 69 s.", "Together these used 77 vCPU-minutes."]}}